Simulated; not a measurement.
{"formula": "LaCu2P2", "space_group": "P-3m1", "property": "relaxed structure and formation energy", "method": {"name": "r²SCAN", "program": "dft", "known_error": "On compounds other than oxides and halides in our tests, it missed measured formation enthalpies by 0.06 eV per atom and volumes by 1.6% on average. Its competing phases and elements may have used any of our builds. Put on one zero, their energies agreed within 0.13 meV per atom in nine of ten, but about one magnetic run in fifty ended in another state."}, "notes": ["A learned potential took the relaxation's first steps, and DFT finished it. No distortion of lower symmetry was looked for, except any that an order of spins or orbitals brings, so the crystal may be unstable against one.", "The hull is built from a list of measured and predicted phases of these elements, in the same method. Most of those were relaxed by a learned potential and then loosely by DFT, which in a few left the potential's cell as it was.", "In our tests the cohesive energies of 22 transition metals missed by 0.4 eV per atom on average, and a compound carries its elements' errors in proportion.", "The states at the Fermi level are averaged over about 0.1 eV.", "The formation energy is relative to double hcp La, fcc Cu and black P (measured enthalpies usually start from red P or else from white P, which lies higher)."], "structure": {"cell": {"a": 3.978, "c": 6.723}, "sites": [["La", "1a", 0, 0, 0], ["Cu", "2d", "1/3", "2/3", 0.3704], ["P", "2d", "1/3", "2/3", 0.7191]], "relaxed_in": "r²SCAN", "before_relaxation": {"source": "a calculated one from the Alexandria database", "space_group": "P-3m1", "cell": {"a": 3.997, "c": 6.709}, "sites": [["La", "1a", 0, 0, 0], ["Cu", "2d", "1/3", "2/3", 0.3686], ["P", "2d", "1/3", "2/3", 0.7211]]}}, "values": {"formation_energy_eV_per_atom": -0.802, "energy_above_hull_meV_per_atom": 33, "cohesive_energy_eV_per_atom": 4.5, "band_gap_eV": 0.0, "states_at_fermi_level_per_eV_per_atom": 0.58, "unenhanced_sommerfeld_coefficient_mJ_per_K2_per_mol_of_atoms": 1.37, "density_g_per_cm3": 5.91, "volume_Å3_per_atom": 18.42, "magnetic_order": "none", "dimensions_of_bonding": 3, "is_polar": false, "nearest_neighbours_Å": {"Cu–P": 2.34, "La–P": 2.97}, "neighbours": {"La": "6 P at 2.97 Å, 6 Cu at 3.39 Å and 6 La at 3.98 Å [LaP₆ octahedron, angles 84 to 96°]", "Cu": "4 P (1 at 2.34 and 3 at 2.37 Å), 3 Cu at 2.88 Å and 3 La at 3.39 Å [CuP₄ tetrahedron, angles 105 to 114°]", "P": "4 Cu (1 at 2.34 and 3 at 2.37 Å) and 3 La at 2.97 Å"}, "lowest_mixture_of_other_formulas": [{"formula": "La5Cu19P12", "space_group": "Cm", "share_of_atoms": 0.6, "formation_energy_eV_per_atom": -0.617, "structure_is_by_analogy": true}, {"formula": "LaCuP2", "space_group": "Pnma", "share_of_atoms": 0.333, "formation_energy_eV_per_atom": -1.028, "structure_is_by_analogy": true}, {"formula": "LaP", "space_group": "Fm-3m", "share_of_atoms": 0.067, "formation_energy_eV_per_atom": -1.823, "structure_is_from": "the Materials Project"}], "energy_above_that_mixture_meV_per_atom": 33}, "notes_on_the_results": {"notes": ["Through its 6 P, La shares edges with 6 La and 6 Cu, and corners with 12 Cu. Through its 4 P, Cu shares edges with 3 La and 3 Cu, and corners with 6 La and 6 Cu (Cu–P–Cu 114°).", "Another structure of this formula, one from Alexandria in space group I4/mmm, lies 33 meV per atom below the crystal. That structure has a formation energy of −0.835 eV per atom and 17.1 Å³ per atom, and is listed with 5 atoms in its primitive cell. On its own mesh of k-points, that structure's gap is zero in r²SCAN.", "No lower state came from starting with parallel or opposed spins."]}, "run_times": {"relaxation_and_ground_state": ["The learned potential PET-MAD, first guess at the structure, which DFT may not use (5 atoms): 16 s on 4 vCPUs (AMD EPYC).", "r²SCAN single point, 11 runs: from 8 s (5 atoms, 450 k-points, light settings) to 19 s (5 atoms, 450 k-points, spin-polarised, light settings) on 4 vCPUs (Intel Xeon), summing to 2.4 min.", "r²SCAN single point, 2 runs (10 atoms, 288 k-points, spin-polarised, light settings): 5 to 12 s each on 16 vCPUs (AMD EPYC).", "r²SCAN relaxation (5 atoms, 450 k-points, 4 steps): 11 s on 4 vCPUs (Intel Xeon).", "r²SCAN single point with band energies (5 atoms, 576 k-points, bands at 320 k-points): 22 s on 4 vCPUs (Intel Xeon).", "Together these used 17 vCPU-minutes."]}}